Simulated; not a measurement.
{"series": "A free film of polar orthorhombic (Pmn2₁) HfO2 with (110) faces, 5 layers of cations thick, at its crystal's own lattice, with both faces ended alike", "what_changes": "the ending", "about": "These values are gathered from the members' own records, and the series may have further members that aren't given here. A pair of members is compared in the methods that have both. The methods disagree on it if two put it in opposite orders, each by more than any stated margin, and it's otherwise too close to tell if one is within that margin. Signs are counted likewise. A percentage is null where the mean size is within the margin. Agreement between methods doesn't show that they're right.", "quantities": [{"quantity": "the film's gap, in eV", "methods_and_checks": [{"for": ["bare"], "about": "Single points, in VASP unless another code is named, on r²SCAN+rVV10 structures that the learned potential PET-MAD searched, at 0 K with static nuclei. One-shot HSE06 is HSE06's energy and levels on r²SCAN+rVV10's orbitals, without self-consistency. The crystals' ionisation energies in HSE06, one-shot or self-consistent, against 9 from photoemission on oxides and GaN: 7% off on average (our mark is 10%), and 3 are too large in size; the changes between them are 71% off (mark 50%), and 24 of 27 go the right way. This missed our marks. A search with twice the effort, from another seed, found a lower form, by over 0.02 J/m², in 0 of 40 bare films that keep their phase. The largest gain was 0.00 J/m², or 0% of their mean surface energy. The records give the forms so found, but a film with no such start may have missed as much. One-shot gaps are wider than self-consistent ones by 10% in TiO2, 32% in CeO2, and within 5% of them in our other compounds that had both."}, {"for": ["2 × (H2O taken up) on each face", "4 × (H2O taken up) on each face", "1 × (HF taken up) on each face", "2 × (O replaced by NH) on each face"], "about": "Single points, in VASP unless another code is named, on r²SCAN+rVV10 structures that the learned potential PET-MAD searched, at 0 K with static nuclei. One-shot HSE06 is HSE06's energy and levels on r²SCAN+rVV10's orbitals, without self-consistency. The crystals' ionisation energies in HSE06, one-shot or self-consistent, against 9 from photoemission on oxides and GaN: 7% off on average (our mark is 10%), and 3 are too large in size; the changes between them are 71% off (mark 50%), and 24 of 27 go the right way. This missed our marks. A search with twice the effort, from another seed, found a lower form, by over 0.02 J/m², in 3 of 34 films with an ending or moved ions that keep their phase. The largest gain was 0.09 J/m², or 8% of their mean surface energy. The records give the forms so found, but a film with no such start may have missed as much. With hydrogen on the faces, the levels depend on which of several nearly tied arrangements is lowest. In 33 of our first 94 watered films with several forms, those within 0.1 eV of each other differed by over 0.5 eV in the vacuum's step, and by up to 1.9 eV, or 30% of an ionisation energy. One-shot gaps are wider than self-consistent ones by 10% in TiO2, 32% in CeO2, and within 5% of them in our other compounds that had both."}, {"for": ["2 × (O replaced by 2 F) on each face"], "about": "Single points, in VASP unless another code is named, on r²SCAN+rVV10 structures that the learned potential PET-MAD searched, at 0 K with static nuclei. One-shot HSE06 is HSE06's energy and levels on r²SCAN+rVV10's orbitals, without self-consistency. The crystals' ionisation energies in HSE06, one-shot or self-consistent, against 9 from photoemission on oxides and GaN: 7% off on average (our mark is 10%), and 3 are too large in size; the changes between them are 71% off (mark 50%), and 24 of 27 go the right way. This missed our marks. A search with twice the effort, from another seed, found a lower form, by over 0.02 J/m², in 3 of 34 films with an ending or moved ions that keep their phase. The largest gain was 0.09 J/m², or 8% of their mean surface energy. The records give the forms so found, but a film with no such start may have missed as much. One-shot gaps are wider than self-consistent ones by 10% in TiO2, 32% in CeO2, and within 5% of them in our other compounds that had both."}], "members": [{"member": "bare", "r²SCAN+rVV10": 4.04, "one-shot HSE06": 5.27}, {"member": "2 × (H2O taken up) on each face", "r²SCAN+rVV10": 4.49, "one-shot HSE06": 5.73}, {"member": "4 × (H2O taken up) on each face", "r²SCAN+rVV10": 4.43, "one-shot HSE06": 5.67}, {"member": "1 × (HF taken up) on each face", "r²SCAN+rVV10": 4.38, "one-shot HSE06": 5.61}, {"member": "2 × (O replaced by 2 F) on each face", "r²SCAN+rVV10": 4.48, "one-shot HSE06": 5.73}, {"member": "2 × (O replaced by NH) on each face", "r²SCAN+rVV10": 3.86, "one-shot HSE06": 4.97}], "agreement": {"margin": 0.05, "one-shot HSE06 against r²SCAN+rVV10": {"on_each_member's_sign": {"agree": 6, "disagree": 0}, "on_each_pair's_order": {"agree": 12, "disagree": 0, "too_close_to_tell": 3}, "mean_difference": 1.22, "mean_absolute_difference_as_percent_of_the_mean_size": 28.4, "mean_absolute_difference_in_changes_between_members_as_percent_of_their_mean_size": 16.4}}}, {"quantity": "the crystal's ionisation energy through the film's faces, as their mean, in eV", "methods_and_checks": [{"for": ["bare"], "about": "Single points, in VASP unless another code is named, on r²SCAN+rVV10 structures that the learned potential PET-MAD searched, at 0 K with static nuclei. One-shot HSE06 is HSE06's energy and levels on r²SCAN+rVV10's orbitals, without self-consistency. The crystals' ionisation energies in HSE06, one-shot or self-consistent, against 9 from photoemission on oxides and GaN: 7% off on average (our mark is 10%), and 3 are too large in size; the changes between them are 71% off (mark 50%), and 24 of 27 go the right way. This missed our marks. A search with twice the effort, from another seed, found a lower form, by over 0.02 J/m², in 0 of 40 bare films that keep their phase. The largest gain was 0.00 J/m², or 0% of their mean surface energy. The records give the forms so found, but a film with no such start may have missed as much. One-shot gaps are wider than self-consistent ones by 10% in TiO2, 32% in CeO2, and within 5% of them in our other compounds that had both."}, {"for": ["2 × (H2O taken up) on each face", "4 × (H2O taken up) on each face", "1 × (HF taken up) on each face", "2 × (O replaced by NH) on each face"], "about": "Single points, in VASP unless another code is named, on r²SCAN+rVV10 structures that the learned potential PET-MAD searched, at 0 K with static nuclei. One-shot HSE06 is HSE06's energy and levels on r²SCAN+rVV10's orbitals, without self-consistency. The crystals' ionisation energies in HSE06, one-shot or self-consistent, against 9 from photoemission on oxides and GaN: 7% off on average (our mark is 10%), and 3 are too large in size; the changes between them are 71% off (mark 50%), and 24 of 27 go the right way. This missed our marks. A search with twice the effort, from another seed, found a lower form, by over 0.02 J/m², in 3 of 34 films with an ending or moved ions that keep their phase. The largest gain was 0.09 J/m², or 8% of their mean surface energy. The records give the forms so found, but a film with no such start may have missed as much. With hydrogen on the faces, the levels depend on which of several nearly tied arrangements is lowest. In 33 of our first 94 watered films with several forms, those within 0.1 eV of each other differed by over 0.5 eV in the vacuum's step, and by up to 1.9 eV, or 30% of an ionisation energy. One-shot gaps are wider than self-consistent ones by 10% in TiO2, 32% in CeO2, and within 5% of them in our other compounds that had both."}, {"for": ["2 × (O replaced by 2 F) on each face"], "about": "Single points, in VASP unless another code is named, on r²SCAN+rVV10 structures that the learned potential PET-MAD searched, at 0 K with static nuclei. One-shot HSE06 is HSE06's energy and levels on r²SCAN+rVV10's orbitals, without self-consistency. The crystals' ionisation energies in HSE06, one-shot or self-consistent, against 9 from photoemission on oxides and GaN: 7% off on average (our mark is 10%), and 3 are too large in size; the changes between them are 71% off (mark 50%), and 24 of 27 go the right way. This missed our marks. A search with twice the effort, from another seed, found a lower form, by over 0.02 J/m², in 3 of 34 films with an ending or moved ions that keep their phase. The largest gain was 0.09 J/m², or 8% of their mean surface energy. The records give the forms so found, but a film with no such start may have missed as much. One-shot gaps are wider than self-consistent ones by 10% in TiO2, 32% in CeO2, and within 5% of them in our other compounds that had both."}], "members": [{"member": "bare", "r²SCAN+rVV10": 7.18, "one-shot HSE06": 7.94}, {"member": "2 × (H2O taken up) on each face", "r²SCAN+rVV10": 6.83, "one-shot HSE06": 7.58}, {"member": "4 × (H2O taken up) on each face", "r²SCAN+rVV10": 5.84, "one-shot HSE06": 6.6}, {"member": "1 × (HF taken up) on each face", "r²SCAN+rVV10": 7.68, "one-shot HSE06": 8.44}, {"member": "2 × (O replaced by 2 F) on each face", "r²SCAN+rVV10": 8.66, "one-shot HSE06": 9.41}, {"member": "2 × (O replaced by NH) on each face", "r²SCAN+rVV10": 6.23, "one-shot HSE06": 6.98}], "agreement": {"margin": 0.05, "one-shot HSE06 against r²SCAN+rVV10": {"on_each_member's_sign": {"agree": 6, "disagree": 0}, "on_each_pair's_order": {"agree": 15, "disagree": 0}, "mean_difference": 0.755, "mean_absolute_difference_as_percent_of_the_mean_size": 10.7, "mean_absolute_difference_in_changes_between_members_as_percent_of_their_mean_size": 0.5}}}, {"quantity": "the mean surface stress, in N/m", "methods_and_checks": [{"for": ["bare"], "about": "Single points, in VASP unless another code is named, on r²SCAN+rVV10 structures that the learned potential PET-MAD searched, at 0 K with static nuclei. One-shot HSE06 is HSE06's energy and levels on r²SCAN+rVV10's orbitals, without self-consistency. It hasn't been checked against measurements. A search with twice the effort, from another seed, found a lower form, by over 0.02 J/m², in 0 of 40 bare films that keep their phase. The largest gain was 0.00 J/m², or 0% of their mean surface energy. The records give the forms so found, but a film with no such start may have missed as much."}, {"for": ["2 × (H2O taken up) on each face", "4 × (H2O taken up) on each face", "1 × (HF taken up) on each face", "2 × (O replaced by 2 F) on each face", "2 × (O replaced by NH) on each face"], "about": "Single points, in VASP unless another code is named, on r²SCAN+rVV10 structures that the learned potential PET-MAD searched, at 0 K with static nuclei. One-shot HSE06 is HSE06's energy and levels on r²SCAN+rVV10's orbitals, without self-consistency. It hasn't been checked against measurements. A search with twice the effort, from another seed, found a lower form, by over 0.02 J/m², in 3 of 34 films with an ending or moved ions that keep their phase. The largest gain was 0.09 J/m², or 8% of their mean surface energy. The records give the forms so found, but a film with no such start may have missed as much."}], "members": [{"member": "bare", "r²SCAN+rVV10": 4.77}, {"member": "2 × (H2O taken up) on each face", "r²SCAN+rVV10": 1.85}, {"member": "4 × (H2O taken up) on each face", "r²SCAN+rVV10": -0.4}, {"member": "1 × (HF taken up) on each face", "r²SCAN+rVV10": 3.17}, {"member": "2 × (O replaced by 2 F) on each face", "r²SCAN+rVV10": 1.81}, {"member": "2 × (O replaced by NH) on each face", "r²SCAN+rVV10": 3.67}]}, {"quantity": "the polar shift in the film's middle, as a percentage of the crystal's", "methods_and_checks": [{"for": ["bare"], "about": "Single points, in VASP unless another code is named, on r²SCAN+rVV10 structures that the learned potential PET-MAD searched, at 0 K with static nuclei. One-shot HSE06 is HSE06's energy and levels on r²SCAN+rVV10's orbitals, without self-consistency. It hasn't been checked against measurements. A search with twice the effort, from another seed, found a lower form, by over 0.02 J/m², in 0 of 40 bare films that keep their phase. The largest gain was 0.00 J/m², or 0% of their mean surface energy. The records give the forms so found, but a film with no such start may have missed as much."}, {"for": ["2 × (H2O taken up) on each face", "4 × (H2O taken up) on each face", "1 × (HF taken up) on each face", "2 × (O replaced by NH) on each face"], "about": "Single points, in VASP unless another code is named, on r²SCAN+rVV10 structures that the learned potential PET-MAD searched, at 0 K with static nuclei. One-shot HSE06 is HSE06's energy and levels on r²SCAN+rVV10's orbitals, without self-consistency. It hasn't been checked against measurements. A search with twice the effort, from another seed, found a lower form, by over 0.02 J/m², in 3 of 34 films with an ending or moved ions that keep their phase. The largest gain was 0.09 J/m², or 8% of their mean surface energy. The records give the forms so found, but a film with no such start may have missed as much. With hydrogen on the faces, the levels depend on which of several nearly tied arrangements is lowest. In 33 of our first 94 watered films with several forms, those within 0.1 eV of each other differed by over 0.5 eV in the vacuum's step, and by up to 1.9 eV, or 30% of an ionisation energy."}, {"for": ["2 × (O replaced by 2 F) on each face"], "about": "Single points, in VASP unless another code is named, on r²SCAN+rVV10 structures that the learned potential PET-MAD searched, at 0 K with static nuclei. One-shot HSE06 is HSE06's energy and levels on r²SCAN+rVV10's orbitals, without self-consistency. It hasn't been checked against measurements. A search with twice the effort, from another seed, found a lower form, by over 0.02 J/m², in 3 of 34 films with an ending or moved ions that keep their phase. The largest gain was 0.09 J/m², or 8% of their mean surface energy. The records give the forms so found, but a film with no such start may have missed as much."}], "members": [{"member": "bare", "r²SCAN+rVV10": 101.0}, {"member": "2 × (H2O taken up) on each face", "r²SCAN+rVV10": 96.0}, {"member": "4 × (H2O taken up) on each face", "r²SCAN+rVV10": 99.0}, {"member": "1 × (HF taken up) on each face", "r²SCAN+rVV10": 99.0}, {"member": "2 × (O replaced by 2 F) on each face", "r²SCAN+rVV10": 96.0}, {"member": "2 × (O replaced by NH) on each face", "r²SCAN+rVV10": 101.0}]}, {"quantity": "the mean surface energy of its two faces, against free H2O at 0 K, in J/m²", "methods_and_checks": ["Single points, in VASP unless another code is named, on r²SCAN+rVV10 structures that the learned potential PET-MAD searched, at 0 K with static nuclei. One-shot HSE06 is HSE06's energy and levels on r²SCAN+rVV10's orbitals, without self-consistency. r²SCAN+rVV10's adsorption energies of water, with no vibrations, against 10 heats measured on oxides' powders: 39% off on average (our mark is 25%), and 10 are too large in size; the changes between them are 59% off (mark 50%), and 26 of 33 go the right way. This missed our marks. r²SCAN+rVV10's adsorption energies of water and ammonia, with no vibrations, against 6 from thermal desorption off single faces of TiO2 and MgO: 24% off on average (our mark is 25%), and 5 are too large in size; the changes between them are 40% off (mark 50%), and 6 of 6 go the right way. This met our marks. r²SCAN+rVV10's surface energies with water, against 7 measured on powders: 62% off on average (our mark is 25%), and 0 are too large in size; the changes between them are 92% off (mark 50%), and 13 of 17 go the right way. This missed our marks. A search with twice the effort, from another seed, found a lower form, by over 0.02 J/m², in 3 of 34 films with an ending or moved ions that keep their phase. The largest gain was 0.09 J/m², or 8% of their mean surface energy. The records give the forms so found, but a film with no such start may have missed as much."], "members": [{"member": "2 × (H2O taken up) on each face", "r²SCAN+rVV10": 0.541, "r²SCAN": 0.392, "PBEsol": 0.32, "LDA": 0.283, "one-shot HSE06": 0.373}, {"member": "4 × (H2O taken up) on each face", "r²SCAN+rVV10": -0.352, "r²SCAN": -0.386, "PBEsol": -0.452, "LDA": -0.786, "one-shot HSE06": -0.268}], "agreement": {"margin": 0.02, "all methods": {"on_each_member's_sign": {"agree": 2, "disagree": 0}, "on_each_pair's_order": {"agree": 1, "disagree": 0}}, "r²SCAN against r²SCAN+rVV10": {"on_each_member's_sign": {"agree": 2, "disagree": 0}, "on_each_pair's_order": {"agree": 1, "disagree": 0}, "mean_difference": -0.0915, "mean_absolute_difference_as_percent_of_the_mean_size": 20.5, "mean_absolute_difference_in_changes_between_members_as_percent_of_their_mean_size": 12.9}, "PBEsol against r²SCAN+rVV10": {"on_each_member's_sign": {"agree": 2, "disagree": 0}, "on_each_pair's_order": {"agree": 1, "disagree": 0}, "mean_difference": -0.161, "mean_absolute_difference_as_percent_of_the_mean_size": 35.9, "mean_absolute_difference_in_changes_between_members_as_percent_of_their_mean_size": 13.5}, "LDA against r²SCAN+rVV10": {"on_each_member's_sign": {"agree": 2, "disagree": 0}, "on_each_pair's_order": {"agree": 1, "disagree": 0}, "mean_difference": -0.346, "mean_absolute_difference_as_percent_of_the_mean_size": 77.5, "mean_absolute_difference_in_changes_between_members_as_percent_of_their_mean_size": 19.7}, "one-shot HSE06 against r²SCAN+rVV10": {"on_each_member's_sign": {"agree": 2, "disagree": 0}, "on_each_pair's_order": {"agree": 1, "disagree": 0}, "mean_difference": -0.042, "mean_absolute_difference_as_percent_of_the_mean_size": 28.2, "mean_absolute_difference_in_changes_between_members_as_percent_of_their_mean_size": 28.2}}}, {"quantity": "the film's energy over the compound's usual crystal, against free H2O at 0 K, in meV per cation", "methods_and_checks": ["Single points, in VASP unless another code is named, on r²SCAN+rVV10 structures that the learned potential PET-MAD searched, at 0 K with static nuclei. One-shot HSE06 is HSE06's energy and levels on r²SCAN+rVV10's orbitals, without self-consistency. r²SCAN+rVV10's adsorption energies of water, with no vibrations, against 10 heats measured on oxides' powders: 39% off on average (our mark is 25%), and 10 are too large in size; the changes between them are 59% off (mark 50%), and 26 of 33 go the right way. This missed our marks. r²SCAN+rVV10's adsorption energies of water and ammonia, with no vibrations, against 6 from thermal desorption off single faces of TiO2 and MgO: 24% off on average (our mark is 25%), and 5 are too large in size; the changes between them are 40% off (mark 50%), and 6 of 6 go the right way. This met our marks. r²SCAN+rVV10's surface energies with water, against 7 measured on powders: 62% off on average (our mark is 25%), and 0 are too large in size; the changes between them are 92% off (mark 50%), and 13 of 17 go the right way. This missed our marks. A search with twice the effort, from another seed, found a lower form, by over 0.02 J/m², in 3 of 34 films with an ending or moved ions that keep their phase. The largest gain was 0.09 J/m², or 8% of their mean surface energy. The records give the forms so found, but a film with no such start may have missed as much."], "members": [{"member": "2 × (H2O taken up) on each face", "r²SCAN+rVV10": 267.5, "r²SCAN": 239.2, "PBEsol": 208.1, "LDA": 183.4, "one-shot HSE06": 244.7}, {"member": "4 × (H2O taken up) on each face", "r²SCAN+rVV10": 7.4, "r²SCAN": 12.6, "PBEsol": -16.6, "LDA": -127.8, "one-shot HSE06": 58.1}], "agreement": {"margin": 3.0, "all methods": {"on_each_member's_sign": {"agree": 1, "disagree": 1}, "on_each_pair's_order": {"agree": 1, "disagree": 0}}, "r²SCAN against r²SCAN+rVV10": {"on_each_member's_sign": {"agree": 2, "disagree": 0}, "on_each_pair's_order": {"agree": 1, "disagree": 0}, "mean_difference": -11.6, "mean_absolute_difference_as_percent_of_the_mean_size": 12.2, "mean_absolute_difference_in_changes_between_members_as_percent_of_their_mean_size": 12.9}, "PBEsol against r²SCAN+rVV10": {"on_each_member's_sign": {"agree": 1, "disagree": 1}, "on_each_pair's_order": {"agree": 1, "disagree": 0}, "mean_difference": -41.7, "mean_absolute_difference_as_percent_of_the_mean_size": 30.3, "mean_absolute_difference_in_changes_between_members_as_percent_of_their_mean_size": 13.6}, "LDA against r²SCAN+rVV10": {"on_each_member's_sign": {"agree": 1, "disagree": 1}, "on_each_pair's_order": {"agree": 1, "disagree": 0}, "mean_difference": -110.0, "mean_absolute_difference_as_percent_of_the_mean_size": 79.8, "mean_absolute_difference_in_changes_between_members_as_percent_of_their_mean_size": 19.6}, "one-shot HSE06 against r²SCAN+rVV10": {"on_each_member's_sign": {"agree": 2, "disagree": 0}, "on_each_pair's_order": {"agree": 1, "disagree": 0}, "mean_difference": 13.9, "mean_absolute_difference_as_percent_of_the_mean_size": 26.7, "mean_absolute_difference_in_changes_between_members_as_percent_of_their_mean_size": 28.3}}}, {"quantity": "the energy of the change from the bare film, against free H2O at 0 K, in eV for each (H2O taken up)", "methods_and_checks": ["Single points, in VASP unless another code is named, on r²SCAN+rVV10 structures that the learned potential PET-MAD searched, at 0 K with static nuclei. One-shot HSE06 is HSE06's energy and levels on r²SCAN+rVV10's orbitals, without self-consistency. r²SCAN+rVV10's adsorption energies of water, with no vibrations, against 10 heats measured on oxides' powders: 39% off on average (our mark is 25%), and 10 are too large in size; the changes between them are 59% off (mark 50%), and 26 of 33 go the right way. This missed our marks. r²SCAN+rVV10's adsorption energies of water and ammonia, with no vibrations, against 6 from thermal desorption off single faces of TiO2 and MgO: 24% off on average (our mark is 25%), and 5 are too large in size; the changes between them are 40% off (mark 50%), and 6 of 6 go the right way. This met our marks. r²SCAN+rVV10's surface energies with water, against 7 measured on powders: 62% off on average (our mark is 25%), and 0 are too large in size; the changes between them are 92% off (mark 50%), and 13 of 17 go the right way. This missed our marks. A search with twice the effort, from another seed, found a lower form, by over 0.02 J/m², in 3 of 34 films with an ending or moved ions that keep their phase. The largest gain was 0.09 J/m², or 8% of their mean surface energy. The records give the forms so found, but a film with no such start may have missed as much."], "members": [{"member": "2 × (H2O taken up) on each face", "r²SCAN+rVV10": -1.627, "r²SCAN": -1.486, "PBEsol": -1.48, "LDA": -1.887, "one-shot HSE06": -1.337}, {"member": "4 × (H2O taken up) on each face", "r²SCAN+rVV10": -1.464, "r²SCAN": -1.31, "PBEsol": -1.302, "LDA": -1.721, "one-shot HSE06": -1.135}], "agreement": {"margin": 0.03, "all methods": {"on_each_member's_sign": {"agree": 2, "disagree": 0}, "on_each_pair's_order": {"agree": 1, "disagree": 0}}, "r²SCAN against r²SCAN+rVV10": {"on_each_member's_sign": {"agree": 2, "disagree": 0}, "on_each_pair's_order": {"agree": 1, "disagree": 0}, "mean_difference": 0.147, "mean_absolute_difference_as_percent_of_the_mean_size": 9.5, "mean_absolute_difference_in_changes_between_members_as_percent_of_their_mean_size": 8.0}, "PBEsol against r²SCAN+rVV10": {"on_each_member's_sign": {"agree": 2, "disagree": 0}, "on_each_pair's_order": {"agree": 1, "disagree": 0}, "mean_difference": 0.154, "mean_absolute_difference_as_percent_of_the_mean_size": 10.0, "mean_absolute_difference_in_changes_between_members_as_percent_of_their_mean_size": 9.2}, "LDA against r²SCAN+rVV10": {"on_each_member's_sign": {"agree": 2, "disagree": 0}, "on_each_pair's_order": {"agree": 1, "disagree": 0}, "mean_difference": -0.259, "mean_absolute_difference_as_percent_of_the_mean_size": 16.7, "mean_absolute_difference_in_changes_between_members_as_percent_of_their_mean_size": 1.8}, "one-shot HSE06 against r²SCAN+rVV10": {"on_each_member's_sign": {"agree": 2, "disagree": 0}, "on_each_pair's_order": {"agree": 1, "disagree": 0}, "mean_difference": 0.309, "mean_absolute_difference_as_percent_of_the_mean_size": 20.0, "mean_absolute_difference_in_changes_between_members_as_percent_of_their_mean_size": 23.9}}}]}